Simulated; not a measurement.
{"formula": "Mg31ZnO32", "space_group": "Pm-3m", "property": "band gap", "method": {"name": "HSE06, without phonons or spin–orbit coupling, but for the values that name the coupling", "program": "dft"}, "notes": ["Whether the gap is direct is left open, since the calculated cell is nearly 32 copies of a smaller one, whose bands it folds together."], "values": {"band_gap_eV": 6.32, "gap_type": null, "least_direct_gap_eV": null, "band_gap_with_spin_orbit_eV": 6.32}, "structure": {"cell": {"a": 8.413}, "sites": [["Mg", "1a", 0, 0, 0], ["Mg", "3c", 0, 0.5, 0.5], ["Mg", "3d", 0.5, 0, 0], ["Mg", "12i", 0, 0.2501, 0.2501], ["Mg", "12j", 0.5, 0.2501, 0.2501], ["Zn", "1b", 0.5, 0.5, 0.5], ["O", "6e", 0.2499, 0, 0], ["O", "6f", 0.2472, 0.5, 0.5], ["O", "8g", 0.2502, 0.2502, 0.2502], ["O", "12h", 0.2498, 0.5, 0]], "relaxed_in": "r²SCAN", "starting_structure": "a guess, made by putting other elements into another crystal's structure, and relaxing or resizing it with learned potentials"}, "ground_state": {"method": "r²SCAN", "program": "dft", "energy_above_hull_meV_per_atom": 3, "band_gap_eV": 5.35, "magnetic_order": "none"}, "notes_on_the_results": {"notes": ["Spin–orbit coupling doesn't change the gap in r²SCAN on this structure, and so is taken not to change HSE06's."], "on_the_method": {"known_error": "In our tests on 19 crystals other than halides to which it gave over 6 eV, HSE06 missed the measured gap, mostly an edge of absorption, by 0.65 eV on average, and was usually too narrow."}}, "run_times": {"this_property": ["HSE06 single point with band energies (64 atoms, 3×3×3 k-mesh, bands at 3 k-points): 67 s on 32 vCPUs (AMD EPYC).", "r²SCAN+SOC single point with band energies (64 atoms, 3×3×3 k-mesh, with a search for the band edges over many further k-points): 38 s on 16 vCPUs (AMD EPYC).", "Together these used 46 vCPU-minutes.", "Of these, the runs added for a study of the band edges with spin–orbit coupling (methods run: r²SCAN+SOC) used 10 vCPU-minutes.", "A calculation may also rest on runs that weren't added for it."]}}